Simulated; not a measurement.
{"formula": "Na2FeRuO6", "space_group": "P2_1/c", "property": "Bader charges", "method": {"name": "r²SCAN+U (U = 2.5 eV on Fe), with Bader's analysis of the density", "program": "our DFT code", "known_error": "In our tests on over 100 crystals, our DFT code's and VASP's mean charges of an element differed by 0.01 e in the median, and by about 0.3 e at most, in perchlorates, where our DFT code's match a calculation with all the electrons."}, "notes": ["A Bader charge is not an oxidation state: in a salt it's usually smaller, and in an alloy it also counts how the atoms share the space.", "Our own script averages the atoms' charges, and gives any maximum of the density on a bond between two like atoms of a non-metal or metalloid to those atoms.", "Electrons between the atoms, as in an electride, count as an atom's unless the density has a maximum there.", "The remaining notes are on the crystal's structure and ground state.", "r²SCAN+U can choose the wrong magnetic order, or give one to a crystal that really has none."], "caution": "The crystal's structure or ground state is in some doubt; see the notes after the results.", "values": {"mean_charges_e": {"Na": 0.89, "Fe": 1.95, "Ru": 2.39, "O": -1.02}, "mean_basin_volumes_Å3": {"Na": 7.6, "Fe": 7.4, "Ru": 8.8, "O": 12.6}}, "structure": {"cell": {"a": 5.292, "b": 5.365, "c": 9.212, "beta": 125}, "sites": [["Na", "4e", 0.2574, 0.0388, 0.7496], ["Fe", "2a", 0, 0, 0], ["Ru", "2d", 0.5, 0, 0.5], ["O", "4e", 0.183, 0.0148, 0.2577], ["O", "4e", 0.2517, 0.7001, 0.0379], ["O", "4e", 0.3415, 0.2145, 0.0385]], "relaxed_in": "r²SCAN+U (U = 2.5 eV on Fe)", "starting_structure": "a calculated one from the Open Quantum Materials Database"}, "ground_state": {"method": "r²SCAN+U", "program": "our DFT code", "energy_above_hull_meV_per_atom": 101, "magnetic_order": "ferrimagnetic"}, "notes_on_the_results": {"notes": ["The remaining notes are on the crystal's structure and ground state.", "The crystal comes out as a metal with its U, which suits insulators: a U favours moments, and an order of charges or orbitals that would open a gap can be missed.", "The ground state leaves out spin–orbit coupling, which is strong on Ru, and can change or remove the moments, and with them the order and any gap."]}, "run_times": {"this_property": ["Our DFT code, r²SCAN+U single point with Bader charges (20 atoms, 448 k-points, spin-polarised): 75 s on 16 vCPUs (Intel Xeon)."]}}